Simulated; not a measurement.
{"material": "amorphous Sb₂₄S₂₈Te₂₆Se₂₂", "family": "infrared chalcogenide glasses", "design": {"base": "S", "second": "Te", "second_percent": 26, "third": "Sb", "third_percent": 24, "fourth": "Se", "fourth_percent": 22}, "nominal_atomic_percent": {"S": 28.0, "Sb": 24.0, "Se": 22.0, "Te": 26.0}, "method": "One cell of this glass. A learned potential (a NEP) made a melt of about 100 atoms at 1400 K. The DFT code then cooled it on r²SCAN+rVV10's own forces, from 1200 to 300 K at 14 K/ps under 0.3 GPa, at Γ, with large-core PAW datasets, a cutoff of 300 eV, a smearing of 0.15 eV, steps of 7 fs and a loose convergence of the electrons. It then relaxed the atoms and the volume at 0 K, with its usual datasets. One cell's values scatter about the glass's. The load was chosen to bring six trial glasses near their measured densities when a learned potential cooled them. So fast a quench leaves more disorder than a real glass has, and the composition may really crystallise or unmix. The DFT code calculated the cells in r²SCAN+rVV10 at Γ, without spin. A cell counts as relaxed if no force is over 0.15 eV/Å. A learned potential proposes how the ions follow a strain or a field, and directions in which it slides are pinned. That can leave one cell's modulus a fifth too high. The moduli are Voigt's averages, an upper bound. Neighbours are counted within 0.4 Å of the sum of their covalent radii but not across four-membered rings, and their means are over the atoms. The mean bond length averages each kind of bond's median. The formation energy is from the elements' crystals, in the same build and at the same cutoff but on their own k-meshes, with no correction. The electrons' responses are plain r²SCAN's. ε∞ and the Born charges are by perturbation theory, on a shifted 2×2×2 mesh. The spectrum is the DFT code's, of independent electrons on a 2×2×2 mesh, with the empty bands raised by HSE06's shift. Tauc's line is fitted where α is 100,000 to 400,000 per cm. The index is at 1550 nm, from that spectrum alone. The index leaves out the defects' absorption, below the Tauc gap or under 0.25 eV in r²SCAN. From that cut up to the foot of the range of Tauc's fit, or to 0.2 eV above the cut if that is higher, ε₂ is capped by a curve of Tauc's form, (1 − cut/E)², which is scaled to meet the spectrum there, so that ε₂ falls to zero with no step. That shape is a choice. The cut, and the share of ε₂ that the cap keeps, are the whole glass's. A nearly gapless cell's index can be a fifth from the others'. In plain r²SCAN this cell's gap is 1.06 eV at Γ, but 0.89 eV on the spectrum's mesh, so a gap at Γ overstates its band gap.", "check_against_measurements": "None of these values has been checked against measurements.", "atoms_in_the_cell": {"S": 28, "Sb": 24, "Se": 22, "Te": 26}, "density_g_per_cm3": 4.821, "youngs_modulus_gpa": null, "mean_coordination": 2.34, "mean_bond_length_angstrom": 2.586, "formation_energy_ev_per_atom": -0.065, "static_dielectric_constant": 23.028, "refractive_index": 3.386, "tauc_gap_ev": null, "bulk_modulus_gpa": null, "shear_modulus_gpa": null, "electronic_dielectric_constant": 11.163, "hse06_gap_between_levels_at_gamma_ev": 1.433, "failures": [], "structure_relaxed_by_dft": {"cubic_cell_side_angstrom": 14.513, "positions_angstrom": {"S": [[13.369, 10.539, 4.085], [12.052, 3.833, 12.365], [11.772, 9.17, 10.871], [6.673, 8.863, 9.071], [1.417, 13.498, 2.995], [12.874, 11.921, 13.158], [9.593, 12.181, 14.512], [12.51, 13.303, 1.898], [0.502, 8.369, 9.851], [14.395, 13.09, 6.062], [6.279, 1.936, 1.616], [4.261, 13.918, 4.532], [0.514, 10.647, 1.158], [5.577, 8.285, 0.072], [8.614, 8.982, 1.648], [9.431, 3.027, 0.847], [3.97, 4.511, 0.762], [11.971, 6.663, 14.079], [5.702, 10.645, 8.835], [10.481, 6.008, 2.648], [9.919, 8.483, 7.685], [0.752, 4.273, 13.703], [9.61, 0.343, 3.185], [14.338, 1.024, 12.495], [4.833, 0.324, 12.381], [6.596, 9.187, 5.581], [6.828, 13.195, 2.433], [10.922, 0.48, 13.122]], "Sb": [[5.491, 11.241, 6.387], [1.562, 2.696, 11.978], [4.529, 5.712, 2.796], [2.542, 5.955, 13.753], [0.243, 13.063, 0.836], [4.197, 13.228, 2.166], [12.246, 7.79, 8.255], [12.142, 1.569, 11.302], [13.96, 10.376, 11.225], [1.034, 11.509, 4.554], [10.527, 8.29, 12.871], [6.427, 2.291, 8.984], [10.686, 12.691, 12.308], [10.793, 2.536, 3.524], [6.919, 10.344, 0.452], [9.788, 0.543, 8.18], [12.291, 12.714, 4.826], [6.695, 14.492, 4.502], [6.106, 8.095, 12.133], [11.524, 11.145, 1.119], [8.381, 0.686, 1.06], [7.146, 3.959, 0.496], [2.747, 9.731, 0.539], [9.587, 7.075, 4.756]], "Se": [[0.206, 8.808, 13.197], [3.767, 11.565, 13.468], [3.882, 2.523, 9.355], [9.941, 4.443, 12.502], [7.45, 10.332, 12.359], [9.635, 6.419, 11.238], [13.326, 10.188, 7.871], [12.218, 1.102, 5.24], [7.707, 13.616, 11.371], [2.661, 3.588, 6.023], [9.551, 2.261, 10.011], [4.146, 13.293, 8.719], [12.083, 7.422, 5.483], [1.084, 5.067, 9.045], [7.699, 12.588, 6.069], [7.045, 4.699, 9.651], [7.863, 13.404, 9.031], [7.102, 5.591, 2.488], [9.438, 4.81, 6.053], [3.738, 8.856, 11.383], [0.289, 6.993, 11.573], [4.184, 10.657, 2.593]], "Te": [[3.455, 1.62, 13.836], [14.464, 5.718, 2.457], [6.951, 1.536, 11.778], [4.358, 4.965, 11.848], [5.772, 5.699, 7.6], [4.173, 3.102, 4.044], [3.416, 0.952, 7.397], [11.873, 3.983, 7.838], [1.429, 7.658, 3.688], [3.654, 6.834, 9.798], [0.763, 2.668, 2.602], [14.302, 2.915, 8.676], [1.005, 6.723, 6.566], [6.979, 4.026, 5.708], [2.802, 8.815, 7.422], [13.144, 4.809, 5.398], [2.022, 12.155, 9.579], [11.238, 11.564, 7.545], [8.965, 9.395, 9.768], [12.198, 13.785, 9.105], [0.214, 2.253, 5.466], [1.936, 12.878, 12.213], [9.575, 10.552, 3.222], [12.072, 7.597, 1.766], [4.552, 7.894, 5.37], [12.777, 2.677, 1.426]]}}, "notes_on_the_results": {"why_null": "Values of tauc_gap_ev that aren't known to be sound are left out. Values of youngs_modulus_gpa, bulk_modulus_gpa and shear_modulus_gpa that aren't known to be sound are left out."}, "run_times": ["melt and quench on a learned NEP in LAMMPS, and an anneal on PET-MAD-S 1.6, of which only 4 hot melts are used here, 6 runs (100 atoms): 879 to 1,365 s each on 4 vCPUs (AMD EPYC).", "r²SCAN+rVV10 dynamics in the DFT code, for one of a quench's four stages, 16 runs (100 atoms): 274 to 448 s each on one H100.", "r²SCAN+rVV10 relaxation, 4 runs (100 atoms): 95 to 429 s each on 8 vCPUs (AMD EPYC, Intel Xeon).", "r²SCAN optical spectrum and HSE06 levels in the DFT code, 4 runs (100 atoms): 304 to 471 s each on 16 vCPUs (Intel Xeon).", "r²SCAN+rVV10 elastic constants in the DFT code, with the ions' moves proposed by the learned potential PET-MAD-S 1.6, 4 runs (100 atoms): 292 to 621 s each on 16 vCPUs (AMD EPYC, Intel Xeon).", "r²SCAN response to a field in the DFT code, 4 runs (100 atoms): 24 to 26 s each on one H100.", "r²SCAN+rVV10 force constants in the DFT code, along moves proposed by the learned potential PET-MAD-S 1.6, 4 runs (100 atoms): 129 to 336 s each on 16 vCPUs (AMD EPYC, Intel Xeon)."]}